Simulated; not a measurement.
{"formula": "Ca2Mg3Pt2Ga", "space_group": "Cm", "property": "electric field gradients and quadrupole couplings", "method": {"name": "r²SCAN", "program": "dft", "known_error": "These runs use's own PAW data, which differ from the ground state's."}, "notes": ["The gradients are for atoms at rest. Vzz is the tensor's principal value of largest size. A coupling is the size of eQVzz/h, for the isotope's tabulated quadrupole moment Q (Stone, IAEA, INDC(NDS)-0833, 2021). A site's number counts its element's sites in the structure's order.", "Spin–orbit coupling is left out, which can move the gradients at and beside Pt. In our tests it moved some heavy elements' by next to nothing, and Bi's in Bi₂Se₃ by over half."], "caution": "Some of these results are doubtful; see the notes after them.", "values": {"sites": {"Ca1": {"Vzz_1e21_V_per_m2": -3.23, "asymmetry": 0.98, "isotope": "43Ca", "quadrupole_coupling_size_MHz": 3.19, "highest_NQR_line_MHz": 0.612}, "Ca2": {"Vzz_1e21_V_per_m2": 3.21, "asymmetry": 0.87, "isotope": "43Ca", "quadrupole_coupling_size_MHz": 3.17, "highest_NQR_line_MHz": 0.623}, "Mg1": {"Vzz_1e21_V_per_m2": 1.41, "asymmetry": 0.76, "isotope": "25Mg", "quadrupole_coupling_size_MHz": 6.8, "highest_NQR_line_MHz": 1.87}, "Mg2": {"Vzz_1e21_V_per_m2": 1.46, "asymmetry": 0.49, "isotope": "25Mg", "quadrupole_coupling_size_MHz": 7.04, "highest_NQR_line_MHz": 2.03}, "Mg3": {"Vzz_1e21_V_per_m2": 1.5, "asymmetry": 0.71, "isotope": "25Mg", "quadrupole_coupling_size_MHz": 7.2, "highest_NQR_line_MHz": 2.0}, "Pt1": {"Vzz_1e21_V_per_m2": 15.2, "asymmetry": 0.28, "Vzz_axis": "towards a neighbouring Ca"}, "Pt2": {"Vzz_1e21_V_per_m2": -13.8, "asymmetry": 0.14, "Vzz_axis": "at 21° to its shortest bond (to Ga)"}, "Ga": {"Vzz_1e21_V_per_m2": 3.66, "asymmetry": 0.78, "isotope": "69Ga", "quadrupole_coupling_size_MHz": 15.1, "highest_NQR_line_MHz": 8.29}}}, "structure": {"cell": {"a": 10.462, "b": 4.212, "c": 7.891, "beta": 90.87}, "sites": [["Ca", "2a", 0, 0, 0], ["Ca", "2a", 0.1186, 0, 0.5258], ["Mg", "2a", 0.3989, 0, 0.3151], ["Mg", "2a", 0.4024, 0, 0.7027], ["Mg", "2a", 0.7179, 0, 0.1989], ["Pt", "2a", 0.2803, 0, 0.9964], ["Pt", "2a", 0.8299, 0, 0.5176], ["Ga", "2a", 0.7169, 0, 0.8163]], "relaxed_in": "r²SCAN", "starting_structure": "a calculated one from the Open Quantum Materials Database"}, "ground_state": {"method": "r²SCAN", "program": "dft", "energy_above_hull_meV_per_atom": 32, "magnetic_order": "none"}, "notes_on_the_results": {"notes": ["By Löwdin's projections in the DFT code, Pt1's d orbitals hold 9.29 electrons, and dxy + dx²−y² − (dxz + dyz)/2 − dz² is −0.06, with z along the axis of Vzz; Pt2's d orbitals hold 9.36 electrons, and dxy + dx²−y² − (dxz + dyz)/2 − dz² is +0.04, with z along the axis of Vzz. These counts move charge from anions to cations, so they compare only between sites with like neighbours, and to about 0.03 electron. A positive imbalance makes Vzz more positive, but uneven p orbitals, which aren't counted, often outweigh it.", "The gradient at Pt1 and Pt2 is what is left of large parts that cancel.", "At Ca1, Ca2, Mg1, Mg2, Mg3 and Ga, a coarser mesh of k-points may change the gradient by up to a quarter, or by 0.04 × 10²¹ V/m² where it is small.", "We haven't compared a gradient at Pt1 and Pt2 with measurement, so the known error doesn't cover it.", "Where the asymmetry is near 1, Vzz's sign and axis say little."]}, "run_times": {"this_property": ["r²SCAN single point with electric field gradients (8 atoms, 2,240 k-points): 1.8 min on 16 vCPUs (Intel Xeon).", "r²SCAN single point with electric field gradients on a coarser k-mesh as a check (8 atoms, 1,080 k-points): 87 s on 4 vCPUs (Intel Xeon).", "r²SCAN single point (8 atoms, 540 k-points): 24 s on 16 vCPUs (AMD EPYC).", "Together these used 41 vCPU-minutes."]}}